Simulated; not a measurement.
{"material": "HfO2 with Ce on 12.5% of the cation sites, stress-free", "series": ["Fluorite oxides with 4 Ce on cation sites, in a cell of 32 formula units, stress-free: the host changes", "HfO2 with 4 X on cation sites, in a cell of 32 formula units, stress-free: the element X changes", "HfO2 with n Ce on cation sites, in a cell of 32 formula units, stress-free: the number n changes", "HfO2 with 4 Ce on cation sites, in a cell of 32 formula units, stress-free: the dopants' arrangement changes"], "method": "Plane-wave PAW DFT in our DFT code, with static nuclei, in a neutral periodic cell of 32 formula units, Hf28Ce4O64. Structures were searched with the learned potential PET-MAD, which also proposed the steps, and relaxed on r²SCAN+rVV10's forces at the k-point (¼, ¼, ¼). Values in r²SCAN, PBEsol and LDA are each relaxed again in that functional, on its own lattice, and HSE06's are single points on the r²SCAN+rVV10 structures. Energies, gaps and charges are taken on four k-points that include Γ, after a search for lower electronic states, which also tries spin in the main method, and in the others if the gap is narrow. A gap is between the last filled and the first empty level there, a defect's included. The smooth cutoff is centred at 570 eV, or 510 eV in HSE06. The cell's edges are free and its angles held, but for the monoclinic phase's own. The polar phase's long axis is a, its polar and spacer layers alternate along b, and its polar axis is c. Space groups are those of the pure oxides. Each phase was tested for a plateau by relaxing its atoms further, towards 0.001 eV/Å, and then its cell if they moved, and any fall of over 0.5 meV per formula unit was kept. The cations are in one fixed quasi-random arrangement. Coordinations are Hoppe's effective ones, with their weighted bond lengths. The search for the tetragonal phase leans against forms in which Hf and Zr lose their eighth bond, and of two searches for a sevenfold phase, one that keeps it whole is preferred to one that half collapses. Two cells' levels are lined up by the mean electrostatic potential at their O atoms. There is no vibrational, surface or interface energy.", "known_errors": ["The checks against measurements give mean differences, for r²SCAN+rVV10 unless another method is named. Our marks were set beforehand. A value's is in brackets, and changes between compositions or stresses have to be within 50% of their size, with 80% going the right way.", "The polar phase's lattice constants, against measured ones of HfO2 with Ce, Y or Zr and of ZrO2: 0.6% off on 16 values (mark 1%). This met our marks.", "The HSE06 gap, against a film of Hf0.5Zr0.5O2: 6% too high on 1 value (mark 10%). This met our marks.", "The tetragonal phase's energy over the monoclinic's at 0 K, against the heats of that change in hot HfO2 and ZrO2: 28% too high on 2 values (mark 30%); the change is 98% off. This missed our marks.", "Whether the dopants with which one lab found a high remanent polarisation (Y, La, Sr, Ba, Nd, Sm and Er) favour polar over monoclinic HfO2, at 6.25%, more than those with a low one (Al, Ga, In, Mg, Co and Ni): 42 of 42 pairs go the right way. This met our marks. The order within either group wasn't tested.", "Which way HfO2's phases move with more Y, Sr, Ba, Mg or Ce, against experiment: 5 of 6 go the right way. This met our marks. The wrong one is Mg's.", "Other dopants weren't checked, nor the effects of vacancies or strain.", "VASP's r²SCAN+rVV10 differs by 6% on 23 energies (of 36 meV per formula unit on average).", "In undoped crystals, on 33 energies (of 47 meV per formula unit on average), the differences from the RPA are 6% for r²SCAN+rVV10, 33% for r²SCAN, 13% for PBEsol, 35% for LDA and 50% for HSE06.", "A doped cell's stress-free phases are searched twice, the second time harder. So a lower form may remain.", "Another quasi-random arrangement of the dopants changed 84 energies between phases by 24% on average, and 28 meV per formula unit at most."], "doubts": ["Some of these results are doubtful; see the notes after them."], "energy_over_the_polar_phase_meV_per_formula_unit": {"monoclinic (P2₁/c)": {"r²SCAN+rVV10": -13.3, "r²SCAN": -31.9, "PBEsol": -32.0, "LDA": -17.9, "HSE06": -44.6, "methods_agree_on_the_sign": "yes"}, "antipolar orthorhombic (Pbca)": {"r²SCAN+rVV10": -9.1, "r²SCAN": -5.3, "PBEsol": -6.3, "LDA": -7.7, "HSE06": -3.3, "methods_agree_on_the_sign": "yes"}, "tetragonal (P4₂/nmc)": {"r²SCAN+rVV10": 40.4, "r²SCAN": 42.5, "PBEsol": 35.0, "LDA": 29.3, "HSE06": 45.2, "methods_agree_on_the_sign": "yes"}, "non-polar orthorhombic (Pbcn)": {"r²SCAN+rVV10": 63.0, "r²SCAN": 24.1, "PBEsol": 61.8, "HSE06": 5.9, "methods_agree_on_the_sign": "yes among these, but there is no value in LDA"}}, "lowest_of_these": {"r²SCAN+rVV10": "monoclinic", "r²SCAN": "monoclinic", "PBEsol": "monoclinic", "LDA": "monoclinic", "HSE06": "monoclinic"}, "r²SCAN+rVV10_over_the_polar_phase_in_two_other_quasi_random_arrangements_searched_once_meV_per_formula_unit": [{"monoclinic": -10.2, "antipolar": -11.6, "tetragonal": 47.9, "Pbcn": 74.4}, {"monoclinic": -15.7, "antipolar": -10.6, "tetragonal": 41.8, "Pbcn": 58.3}], "changes": {"from": "HfO2, stress-free", "the monoclinic (P2₁/c) phase's energy over the polar phase's, in meV per formula unit": {"r²SCAN+rVV10": 30.9, "r²SCAN": 29.8, "PBEsol": 28.8, "LDA": 31.7, "HSE06": 24.7, "methods_agree_on_the_sign": "yes"}, "the antipolar orthorhombic (Pbca) phase's energy over the polar phase's, in meV per formula unit": {"r²SCAN+rVV10": 10.7, "r²SCAN": 10.7, "PBEsol": 10.4, "LDA": 10.9, "HSE06": 10.1, "methods_agree_on_the_sign": "yes"}, "the tetragonal (P4₂/nmc) phase's energy over the polar phase's, in meV per formula unit": {"r²SCAN+rVV10": -40.9, "r²SCAN": -40.2, "PBEsol": -40.3, "LDA": -39.0, "HSE06": -32.0, "methods_agree_on_the_sign": "yes"}, "the non-polar orthorhombic (Pbcn) phase's energy over the polar phase's, in meV per formula unit": {"r²SCAN+rVV10": -2.9, "r²SCAN": 3.7, "PBEsol": -0.8, "HSE06": 10.0, "methods_agree_on_the_sign": "no among these, but there is no value in LDA"}, "the polar phase's gap, in eV": {"r²SCAN+rVV10": -2.68, "r²SCAN": -2.72, "PBEsol": -2.36, "LDA": -2.29, "HSE06": -2.25, "methods_agree_on_the_sign": "yes"}, "the polar phase's last filled and first empty levels, in eV": {"HSE06": [0.02, -2.23]}}, "phases": {"polar orthorhombic (Pca2₁)": {"search": "PET-MAD relaxed 51 starts, of which 51 kept this phase, and r²SCAN+rVV10 refined 2.", "r²SCAN+rVV10": {"a_b_c_A": [5.272, 5.073, 5.105], "volume_per_cation_site_A3": 34.13, "by_element": {"Ce": {"coordination": 6.7, "bond_A": 2.267, "bader_charge_e": 2.41}, "Hf": {"coordination": 6.8, "bond_A": 2.136, "bader_charge_e": 2.73}, "O": {"coordination": 3.4, "bond_A": 2.146, "bader_charge_e": -1.34}}, "mean_anion_shifts_from_fluorite_A": {"tetragonal_along_a": 0.342, "polar_along_c": 0.268, "antipolar_along_c": 0.274}, "rms_shift_from_the_pure_phase_A": 0.1}, "r²SCAN": {"a_b_c_A": [5.289, 5.085, 5.12]}, "PBEsol": {"a_b_c_A": [5.266, 5.071, 5.102]}, "LDA": {"a_b_c_A": [5.218, 5.032, 5.06]}, "gap_eV": {"r²SCAN+rVV10": 2.3, "r²SCAN": 2.26, "PBEsol": 2.02, "LDA": 2.08, "HSE06": 3.89}}, "monoclinic (P2₁/c)": {"search": "PET-MAD relaxed 51 starts, of which 51 kept this phase, and r²SCAN+rVV10 refined 2.", "r²SCAN+rVV10": {"a_b_c_A": [5.319, 5.158, 5.221], "angles_deg": [90.0, 90.0, 99.0], "volume_per_cation_site_A3": 35.36, "by_element": {"Ce": {"coordination": 6.7, "bond_A": 2.251, "bader_charge_e": 2.41}, "Hf": {"coordination": 6.7, "bond_A": 2.132, "bader_charge_e": 2.72}, "O": {"coordination": 3.4, "bond_A": 2.144, "bader_charge_e": -1.34}}}, "r²SCAN": {"a_b_c_A": [5.364, 5.183, 5.211], "angles_deg": [90.0, 90.0, 99.2]}, "PBEsol": {"a_b_c_A": [5.329, 5.164, 5.21], "angles_deg": [90.0, 90.0, 99.4]}, "LDA": {"a_b_c_A": [5.265, 5.116, 5.179], "angles_deg": [90.0, 90.0, 99.3]}, "gap_eV": {"r²SCAN+rVV10": 2.38, "r²SCAN": 2.33, "PBEsol": 2.09, "LDA": 2.16, "HSE06": 3.95}, "last_filled_and_first_empty_levels'_shifts_from_the_polar_phase_eV": {"HSE06": [0.01, 0.07]}}, "antipolar orthorhombic (Pbca)": {"search": "PET-MAD relaxed 51 starts, of which 51 kept this phase, and r²SCAN+rVV10 refined 2.", "r²SCAN+rVV10": {"a_b_c_A": [5.26, 5.053, 5.103], "volume_per_cation_site_A3": 33.9, "by_element": {"Ce": {"coordination": 6.8, "bond_A": 2.265, "bader_charge_e": 2.41}, "Hf": {"coordination": 6.8, "bond_A": 2.139, "bader_charge_e": 2.73}, "O": {"coordination": 3.4, "bond_A": 2.148, "bader_charge_e": -1.34}}}, "r²SCAN": {"a_b_c_A": [5.269, 5.068, 5.119]}, "PBEsol": {"a_b_c_A": [5.254, 5.052, 5.101]}, "LDA": {"a_b_c_A": [5.212, 5.011, 5.057]}, "gap_eV": {"r²SCAN+rVV10": 2.42, "r²SCAN": 2.36, "PBEsol": 2.13, "LDA": 2.19, "HSE06": 4.0}, "last_filled_and_first_empty_levels'_shifts_from_the_polar_phase_eV": {"HSE06": [-0.11, 0.01]}}, "tetragonal (P4₂/nmc)": {"search": "PET-MAD relaxed 59 starts, of which 59 kept this phase, and r²SCAN+rVV10 refined 4.", "r²SCAN+rVV10": {"a_b_c_A": [5.162, 5.13, 5.136], "volume_per_cation_site_A3": 34.0, "by_element": {"Ce": {"coordination": 7.6, "bond_A": 2.311, "bader_charge_e": 2.41}, "Hf": {"coordination": 6.7, "bond_A": 2.135, "bader_charge_e": 2.73}, "O": {"coordination": 3.4, "bond_A": 2.152, "bader_charge_e": -1.35}}, "rms_shift_from_the_pure_phase_A": 0.4, "share_of_Hf_and_Zr_with_eight_bonds_of_those_that_vacancies_allow": 0.25}, "r²SCAN": {"a_b_c_A": [5.177, 5.142, 5.148]}, "PBEsol": {"a_b_c_A": [5.156, 5.125, 5.131]}, "LDA": {"a_b_c_A": [5.112, 5.083, 5.088]}, "gap_eV": {"r²SCAN+rVV10": 2.26, "r²SCAN": 2.23, "PBEsol": 2.02, "LDA": 2.06, "HSE06": 3.81}, "last_filled_and_first_empty_levels'_shifts_from_the_polar_phase_eV": {"HSE06": [-0.03, -0.11]}}, "non-polar orthorhombic (Pbcn)": {"search": "PET-MAD relaxed 51 starts, of which 51 kept this phase, and r²SCAN+rVV10 refined 2.", "r²SCAN+rVV10": {"a_b_c_A": [5.653, 4.997, 5.219], "volume_per_cation_site_A3": 36.86, "by_element": {"Ce": {"coordination": 6.0, "bond_A": 2.249, "bader_charge_e": 2.43}, "Hf": {"coordination": 5.8, "bond_A": 2.084, "bader_charge_e": 2.74}, "O": {"coordination": 2.9, "bond_A": 2.097, "bader_charge_e": -1.35}}}, "r²SCAN": {"a_b_c_A": [5.725, 4.983, 5.255]}, "PBEsol": {"a_b_c_A": [5.67, 4.99, 5.221]}, "gap_eV": {"r²SCAN+rVV10": 2.37, "r²SCAN": 2.37, "PBEsol": 2.12, "HSE06": 4.0}, "last_filled_and_first_empty_levels'_shifts_from_the_polar_phase_eV": {"HSE06": [-0.31, -0.19]}}}, "r²SCAN+rVV10_structure_of_the_polar_phase": {"cell_A": [[10.545, 0.0, 0.0], [0.0, 10.146, 0.0], [0.0, 0.0, 10.21]], "fractional_positions": {"Ce": "0.0103 0.0003 0.0048; 0.2401 0.5007 0.2542; 0.5102 0.5020 0.5057; 0.4909 0.7531 0.7574", "Hf": "0.0149 0.0090 0.4985; 0.9822 0.2438 0.2518; 0.9833 0.2439 0.7503; 0.0161 0.5093 0.9971; 0.0141 0.5100 0.5038; 0.9827 0.7377 0.2515; 0.9837 0.7409 0.7455; 0.2354 0.0085 0.2520; 0.2300 0.0122 0.7475; 0.2652 0.2380 0.9931; 0.2644 0.2373 0.5000; 0.2324 0.5107 0.7500; 0.2656 0.7394 0.0045; 0.2640 0.7485 0.5022; 0.5190 0.0104 0.9998; 0.5171 0.0142 0.4941; 0.4837 0.2366 0.2415; 0.4841 0.2383 0.7509; 0.5158 0.5039 0.0011; 0.4864 0.7463 0.2509; 0.7345 0.0093 0.2499; 0.7354 0.0132 0.7450; 0.7662 0.2450 0.0011; 0.7693 0.2417 0.4978; 0.7332 0.5103 0.2489; 0.7384 0.5058 0.7524; 0.7649 0.7363 0.9986; 0.7665 0.7435 0.4979", "O": "0.1371 0.1454 0.1276; 0.1162 0.1470 0.3751; 0.1313 0.1464 0.6237; 0.1206 0.1499 0.8699; 0.0620 0.4063 0.1738; 0.1769 0.4081 0.4452; 0.0660 0.4127 0.6852; 0.1837 0.4098 0.9306; 0.1257 0.6508 0.1218; 0.1119 0.6477 0.3804; 0.1317 0.6473 0.6256; 0.1156 0.6431 0.8728; 0.0708 0.9079 0.1967; 0.1841 0.9168 0.4355; 0.0633 0.9123 0.6796; 0.1862 0.9036 0.9221; 0.3841 0.0996 0.1208; 0.3678 0.1058 0.3715; 0.3832 0.1104 0.6202; 0.3675 0.1027 0.8703; 0.3221 0.3309 0.1640; 0.4161 0.3415 0.4055; 0.3238 0.3466 0.6711; 0.4332 0.3370 0.9267; 0.3921 0.6130 0.1232; 0.3661 0.6235 0.3763; 0.3712 0.6112 0.6288; 0.3636 0.6023 0.8812; 0.3150 0.8395 0.1851; 0.4349 0.8468 0.4309; 0.3138 0.8511 0.6742; 0.4286 0.8433 0.9462; 0.6337 0.1434 0.1218; 0.6167 0.1469 0.3706; 0.6348 0.1531 0.6217; 0.6160 0.1425 0.8733; 0.5654 0.4092 0.1790; 0.6852 0.4050 0.4234; 0.5723 0.4074 0.6957; 0.6845 0.4082 0.9337; 0.6351 0.6445 0.1263; 0.6223 0.6525 0.3723; 0.6444 0.6406 0.6265; 0.6221 0.6349 0.8819; 0.5709 0.9114 0.1781; 0.6846 0.9129 0.4264; 0.5698 0.9260 0.6702; 0.6770 0.9009 0.9173; 0.8778 0.1143 0.1312; 0.8670 0.1059 0.3759; 0.8843 0.1076 0.6240; 0.8592 0.1134 0.8711; 0.8159 0.3436 0.1795; 0.9335 0.3423 0.4280; 0.8205 0.3433 0.6741; 0.9330 0.3406 0.9283; 0.8816 0.6057 0.1242; 0.8660 0.6059 0.3745; 0.8848 0.6081 0.6246; 0.8680 0.6010 0.8746; 0.8237 0.8484 0.1683; 0.9317 0.8415 0.4283; 0.8157 0.8433 0.6757; 0.9267 0.8297 0.9199"}}, "notes_on_the_results": {"doubts": ["The cell that is listed as tetragonal is so only on average. It has distorted with the cell's own period, and only 25% of the Hf and Zr that could have eight bonds keep them. An undistorted tetragonal phase would lie higher.", "In LDA, the Pbcn phase relaxed to a structure nearer to the polar phase. It ended 0.10 Å rms from the pure polar phase, with 0 atoms over 0.7 Å from its sites, and 6% of the way to another variant of it."]}, "run_times": ["one phase's search with PET-MAD, and its r²SCAN+rVV10 relaxations in our DFT code, 15 runs (96 atoms): 225 to 681 s each on 4 vCPUs (AMD EPYC).", "one phase's search with PET-MAD, and its r²SCAN+rVV10 relaxations in our DFT code, 5 runs (96 atoms): 189 to 419 s each on 8 vCPUs (AMD EPYC).", "tighter r²SCAN+rVV10 relaxations of the phases in our DFT code, 15 runs (96 atoms): 121 to 404 s each on 8 vCPUs (AMD EPYC, Intel Xeon).", "r²SCAN+rVV10 single points in our DFT code, with a search for lower electronic states and Bader charges (96 atoms): 1,447 s on 8 vCPUs (AMD EPYC).", "the phases, bands and saddle relaxed again in r²SCAN, in our DFT code, with steps from PET-MAD (96 atoms): 2,861 s on 4 vCPUs (AMD EPYC).", "tighter r²SCAN relaxations of the phases in our DFT code (96 atoms): 527 s on 8 vCPUs (AMD EPYC).", "r²SCAN single points in our DFT code, with a search for lower electronic states (96 atoms): 794 s on 8 vCPUs (AMD EPYC).", "the phases, bands and saddle relaxed again in PBEsol, in our DFT code, with steps from PET-MAD (96 atoms): 2,067 s on 4 vCPUs (AMD EPYC).", "tighter PBEsol relaxations of the phases in our DFT code (96 atoms): 449 s on 8 vCPUs (AMD EPYC).", "PBEsol single points in our DFT code, with a search for lower electronic states (96 atoms): 463 s on 8 vCPUs (AMD EPYC).", "the phases, bands and saddle relaxed again in LDA, in our DFT code, with steps from PET-MAD (96 atoms): 2,402 s on 4 vCPUs (AMD EPYC).", "tighter LDA relaxations of the phases in our DFT code (96 atoms): 344 s on 8 vCPUs (AMD EPYC).", "LDA single points in our DFT code, with a search for lower electronic states (96 atoms): 684 s on 8 vCPUs (AMD EPYC).", "HSE06 single points in our DFT code, with a search for lower electronic states (96 atoms): 120 s on one H200.", "r²SCAN+rVV10 single points in our DFT code, with a search for lower electronic states, 2 runs (96 atoms): 236 to 256 s each on 8 vCPUs (AMD EPYC).", "r²SCAN+rVV10 single points in our DFT code, with a search for lower electronic states (96 atoms): 182 s on 16 vCPUs (Intel Xeon).", "HSE06 single points in our DFT code, with a search for lower electronic states (96 atoms): 140 s on one H100."]}